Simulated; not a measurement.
{"formula": "BaSrAu2Sb2", "space_group": "P-3m1", "property": "Mössbauer parameters", "of": {"nucleus": "197Au"}, "method": {"name": "r²SCAN+rVV10", "program": "dft", "known_error": "Those of linear gold(I) were 11 to 38% too small, and those of square-planar gold(III) up to 1.9 mm/s off, most of all where the measured one is near zero."}, "notes": ["Spin–orbit coupling is left out, which can move the gradients at and beside Au and Sb. In our tests it moved some heavy elements' by next to nothing, and Bi's in Bi₂Se₃ by over half.", "The line was fitted to shifts from −1.47 to +2.45 mm/s, so one outside that range may be further off."], "values": {"sites": {"Au": {"isomer_shift_mm_per_s": null, "quadrupole_splitting_mm_per_s": 4.38, "Vzz_1e21_V_per_m2": 41.3, "asymmetry": 0, "Vzz_axis": "along c"}}}, "structure": {"cell": {"a": 4.737, "c": 8.975}, "sites": [["Ba", "1a", 0, 0, 0], ["Sr", "1b", 0, 0, 0.5], ["Au", "2d", "1/3", "2/3", 0.269], ["Sb", "2d", "1/3", "2/3", 0.7423]], "relaxed_in": "r²SCAN+rVV10", "starting_structure": "a calculated one from the Open Quantum Materials Database"}, "ground_state": {"method": "r²SCAN+rVV10", "program": "dft", "energy_above_hull_meV_per_atom": 0, "magnetic_order": "none"}, "notes_on_the_results": {"notes": ["The parameters are for atoms at rest. Velocities are for the γ ray of 77.3 keV. The splitting has the sign of eQVzz, for the ground level's tabulated quadrupole moment Q of +547 mb (Stone, IAEA, INDC(NDS)-0833, 2021).", "At Au the isomer shift comes out as +3.02 mm/s.", "By Löwdin's projections in the DFT code, Au's d orbitals hold 9.69 electrons, and dxy + dx²−y² − (dxz + dyz)/2 − dz² is −0.05, with z along the axis of Vzz. These counts move charge from anions to cations, so they compare only between sites with like neighbours, and to about 0.03 electron. A positive imbalance makes Vzz more positive, but uneven p orbitals, which aren't counted, often outweigh it.", "The isomer shift is against a source in Pt, from the density at the nucleus by a straight line that is fitted to the measured shifts of 12 sites. It misses those by nearly a fifth of their range, so the shift isn't given as a value."]}, "run_times": {"this_property": ["r²SCAN+rVV10 single point with electric field gradients (6 atoms, 2,601 k-points): 66 s on 4 vCPUs (Intel Xeon).", "r²SCAN+rVV10 single point with electric field gradients on a coarser k-mesh as a check (6 atoms, 1,344 k-points): 59 s on 4 vCPUs (Intel Xeon).", "r²SCAN+rVV10 single point (6 atoms, 576 k-points): 21 s on 4 vCPUs (AMD EPYC).", "Together these used 9.7 vCPU-minutes."]}}